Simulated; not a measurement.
{"formula": "Na2Cr2NpS6", "space_group": "C2/m", "property": "Mössbauer parameters", "of": {"nucleus": "237Np"}, "method": {"name": "r²SCAN", "program": "dft", "known_error": "In our tests its isomer shifts missed 6 measured ones by 6 mm/s on average, of a range of 92."}, "notes": ["The parameters are for atoms at rest. They are calculated with harder PAW data than usual. Velocities are for the γ ray of 59.54 keV. The coupling is eQVzz, for the ground level's tabulated quadrupole moment Q of +3886 mb (Stone, IAEA, INDC(NDS)-0833, 2021).", "The isomer shift is against NpAl₂, from the density at the nucleus by a straight line that is fitted to the measured shifts of 6 sites. So few sites, of which only one is in a metal, make the known error itself unsure. The one of Np(VI) was missed by 16 mm/s when it was left out of the fit. We haven't compared this nucleus's calculated couplings with measured ones.", "Spin–orbit coupling is left out, which can move the gradients at and beside Np. In our tests it moved some heavy elements' by next to nothing, and Bi's in Bi₂Se₃ by over half.", "The gradients are those of the magnetic state, whose order, uneven filling of the orbitals or slight distortion can give a site a gradient or an asymmetry that the structure's symmetry forbids.", "The remaining notes are on the crystal's structure and ground state.", "A partly filled 5f shell has several states in r²SCAN, and a calculation can end in one that is up to 0.1 eV per atom above the lowest, with another gap and another ranking of the magnetic orders.", "The ground state's moments on neptunium are the spins alone, without the orbital moments that spin–orbit coupling brings. The real moments on neptunium, and their order, may be quite different, or they may vanish.", "r²SCAN puts the filled 5f levels of neptunium too high and the empty ones too low, so the real gap may be much wider than r²SCAN's.", "r²SCAN can choose the wrong magnetic order, or give one to a crystal that really has none."], "structure": {"cell": {"a": 6.256, "b": 11.022, "c": 7.034, "beta": 107.03}, "sites": [["Na", "4g", 0, 0.1624, 0], ["Cr", "4h", 0, 0.3333, 0.5], ["Np", "2c", 0, 0, 0.5], ["S", "4i", 0.2927, 0, 0.2907], ["S", "8j", 0.2452, 0.182, 0.7056]], "relaxed_in": "r²SCAN", "starting_structure": "a calculated one from the Alexandria database"}, "values": {"sites": {"Np": {"isomer_shift_mm_per_s": -6, "quadrupole_coupling_mm_per_s": null}}}, "ground_state": {"method": "r²SCAN", "program": "dft", "energy_above_hull_meV_per_atom": 12, "magnetic_order": "antiferromagnetic"}, "notes_on_the_results": {"notes": ["At Np the calculation gives a quadrupole coupling eQVzz of +13.18 mm/s, from Vzz = +6.74 at 90° to its shortest bond (to S) and η = 0.47, with Vzz in 10²¹ V/m².", "No quadrupole coupling is given as a value, since the f shell may be partly filled, and this calculation can't be relied on for which of its orbitals are filled.", "No hyperfine field is given, since at Np it usually comes mostly from the 5f electrons' orbital moment, which needs spin–orbit coupling."]}, "run_times": {"this_property": ["r²SCAN single point with electric field gradients (22 atoms, 90 k-points, spin-polarised, 800 eV cutoff): 3.3 min on 16 vCPUs (Intel Xeon)."]}}